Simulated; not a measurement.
{"fragment": "Al(CH3CH(CH2)CH3)3", "formula": "AlC12H27", "abbreviations": {"CH3CH(CH2)CH3": "isobutyl, C4H9"}, "face": "θ-CuAl₂(001)", "about": "Part of a network of reactions for the thermal atomic layer deposition of CuAl2 on itself. The slab was cut from the crystal at rev-vdW-DF2's lattice (a = 6.044, c = 4.870 Å), and is 7.1 Å thick, with its lowest 55% of atoms held and Al outermost. In rev-vdW-DF2 it had the lowest surface energy of 29 endings of 9 low-index faces that aren't polar, each in its smallest cell, at chemical potentials midway between those of the film's equilibria with its two neighbouring solids. In rev-vdW-DF2's tests of this slab with Cl, CO and an adatom, a finer k-mesh than the energies' moved an energy of adsorption by up to 0.07 eV (5.8%), a wider cell (where the site was the same) by 0.02 eV (1.8%), and more held layers by 0.10 eV (8.0%), where the percentages are of those energies' mean size. The film is taken to be this form of the crystal, though it may grow in another, or be amorphous.", "method": "Plane-wave PAW DFT. rev-vdW-DF2 made the structures and vibrations, from starts that learned potentials proposed, and r²SCAN+rVV10, optB88-vdW and RPBE are single points on those structures. optB88-vdW is close kin to rev-vdW-DF2, so their agreement shows little, and RPBE has no dispersion, so it binds large fragments too weakly. A star marks what is adsorbed. Each fragment is alone in its cell on a clean face, where a film that grows is crowded and rough. Energies are electronic, with no zero-point energy unless they say so. The slab is Al80Cu30, with its lowest 60 atoms held, in a cell of 1.83 nm² by 27.5 Å, with a dipole correction. Its k-mesh is 2×2 shifted for structures and 3×3 for energies, which are extrapolated from a Gaussian smearing of 0.2 eV. Each energy had a search for lower electronic states. rev-vdW-DF2's also tested for a magnet, and the other methods have spin only where it found one. Free molecules and solids were relaxed in rev-vdW-DF2 too, in cells and meshes of their own, and each method has one cutoff for them and the slab. Atoms count as bonded within 1.22 times the sum of their covalent radii plus 0.1 Å, and hollows of different stacking aren't told apart. Wavenumbers are with the slab held still, so by the reduced mass the stretch of a bond to one of its atoms is too low, by up to about half where that atom is much the lighter.", "search": "The learned potential PET-MAD relaxed 112 starts, which were made by bringing the free molecule down onto the face, and as that could put its centre on the slab, 72 more that were docked. It then tried 96 changes to the lowest. Another learned potential relaxed 144 more starts. DFT relaxed 4 of the proposed structures.", "known_errors": ["Against 9 binding energies of H, O and small molecules on Ru, Rh and Ir, derived from measurements, the mean absolute error was 0.33 eV (29% of the mean size) in rev-vdW-DF2, 0.49 (43%) in r²SCAN+rVV10, 0.33 (29%) in optB88-vdW and 0.29 (25%) in RPBE. In rev-vdW-DF2, all of them were too strong. RPBE's error is mostly that of NH₃ and two alkanes, which it binds too weakly or not at all. In rev-vdW-DF2, 7 differences between them of over 0.2 eV (0.61 on average) were 25% off, and 100% had the right sign. So rev-vdW-DF2 missed our pass mark (0.2 eV and 25%, with differences under 50% off and 85% right in sign). Trends between faces are barely tested. No measured case had a halogen, a precursor or a large ligand, or was on Mo or a compound.", "In all 26 whole reactions that were checked against tabulated enthalpies (of metal halides, carbonyls and RuO₄), all four methods put the way from the gaseous precursor to the film too far uphill, by a mean 1.6 to 1.9 eV a molecule (47% to 57% of the mean size). Their spread doesn't show this error, and how it's shared among the steps is unknown.", "A random 75 early fragments were searched again, about three times as hard and from another seed. In rev-vdW-DF2 that found a state over 0.1 eV lower (3% of a mean formation energy) in 6 of them, by at most 0.8 eV. The larger ones among them had had about 50 to 65 starts on PET-MAD, where later ones have 112."], "adsorption_energy_eV": {"reaction": "Al(CH3CH(CH2)CH3)3(g) → Al(CH3CH(CH2)CH3)3*", "rev-vdW-DF2": -1.32, "r²SCAN+rVV10": -1.38, "optB88-vdW": -1.46, "RPBE": 0.31, "range": "1.77 eV, 158% of their mean size (0.14 eV without RPBE)", "signs": "differ, but only by RPBE's"}, "formation_energy_eV": {"reaction": "Al(solid) + 12 CH4(g) → Al(CH3CH(CH2)CH3)3* + 10.5 H2(g)", "rev-vdW-DF2": 6.49, "r²SCAN+rVV10": 7.38, "optB88-vdW": 6.12, "RPBE": 9.96, "range": "3.84 eV, 51% of their mean size (1.26 eV without RPBE)", "signs": "agree"}, "desorption": {"about": "Whole, by detailed balance with an ideal gas, assuming that every collision sticks with no barrier, on 15 sites a nm². It may react sooner. The adsorbate's atoms vibrate harmonically on a rigid slab, with imaginary modes and those under 50 cm⁻¹ raised to that, which understates the entropy of what is loosely bound.", "°C": [200, 300, 400], "rev-vdW-DF2_zero_point_change_on_adsorbing_eV": 0.0, "free_energy_of_adsorption_at_10_Pa_eV": {"rev-vdW-DF2": [0.14, 0.43, 0.73], "r²SCAN+rVV10": [0.07, 0.36, 0.66], "optB88-vdW": [0.0, 0.29, 0.58]}, "log10_rate_constant_per_s": {"rev-vdW-DF2": [5.2, 7.5, 9.1], "r²SCAN+rVV10": [4.5, 6.9, 8.6], "optB88-vdW": [3.7, 6.3, 8.0], "range": [1.5, 1.2, 1.1]}, "unbound_at_this_structure_or_too_weakly_bound_for_a_rate_in": ["RPBE"]}, "in_rev-vdW-DF2": {"bonded": "Al to 2 Al; C to 1 Al", "bonds_to_the_slab_Å": {"Al1–Al(s)": [2.75, 2.76], "C28–Al(s)": [2.38]}, "own_bonds_Å": {"Al1–C2": 2.0, "C2–C5": 1.54, "C5–C7": 1.53, "C5–C11": 1.53, "Al1–C15": 2.01, "C15–C18": 1.54, "C18–C20": 1.53, "C18–C24": 1.53, "Al1–C28": 2.12, "C28–C31": 1.55, "C31–C33": 1.53, "C31–C37": 1.53}, "bader_charge_e": -0.31, "bader_charges_e": {"Al1": 2.09, "C2": -0.65, "C5": 0.08, "C7": 0.02, "C11": 0.02, "C15": -0.65, "C18": 0.09, "C20": 0.02, "C24": 0.02, "C28": -0.82, "C31": 0.08, "C33": 0.02, "C37": 0.02}, "work_function_eV": {"clean": 4.06, "with_it": 3.94}, "largest_move_of_a_slab_atom_Å": 0.3, "wavenumbers_cm-1": "33 38 46 50 52 61 66 72 78 86 98 107 121 129 150 178 214 232 239 244 247 262 270 274 295 338 339 359 380 385 396 410 415 522 567 570 623 636 655 790 803 806 894 896 898 918 926 930 937 940 940 989 993 999 1044 1046 1055 1143 1144 1146 1155 1156 1167 1184 1189 1216 1289 1291 1296 1303 1306 1309 1341 1342 1344 1349 1357 1361 1364 1372 1378 1421 1427 1429 1432 1433 1438 1442 1445 1448 1449 1449 1454 2730 2791 2828 2859 2895 2896 2900 2904 2909 2912 2914 2916 2922 2923 2924 2976 2976 2977 2979 2982 2986 2988 2992 2996 3000 3002 3007", "poses_and_their_eV_above_it_on_the_structures_mesh": [["Al to 2 Al; C to 1 Al", 0.0], ["Al to 2 Al; C to 1 Al", 0.03], ["Al to 3 Al; C to 1 Al", 0.05]], "structure_Å": "Al1 0.00 0.00 2.47; C2 0.05 -1.81 3.33; H3 -0.19 -1.66 4.41; H4 -0.79 -2.41 2.94; C5 1.34 -2.65 3.23; H6 1.59 -2.76 2.16; C7 1.13 -4.06 3.79; H8 0.30 -4.57 3.27; H9 2.04 -4.68 3.68; H10 0.88 -4.02 4.86; C11 2.53 -1.97 3.91; H12 2.76 -0.99 3.46; H13 2.32 -1.80 4.98; H14 3.43 -2.59 3.84; C15 1.32 1.42 2.99; H16 0.98 2.38 2.52; H17 2.28 1.19 2.49; C18 1.59 1.71 4.48; H19 1.92 0.77 4.96; C20 0.33 2.19 5.21; H21 0.55 2.43 6.26; H22 -0.46 1.42 5.20; H23 -0.07 3.10 4.73; C24 2.72 2.74 4.63; H25 2.43 3.70 4.17; H26 2.95 2.93 5.69; H27 3.64 2.39 4.14; C28 -1.93 0.87 2.58; H29 -2.76 1.11 1.88; H30 -1.57 1.88 2.85; C31 -2.66 0.21 3.78; H32 -1.92 -0.13 4.52; C33 -3.48 -1.01 3.35; H34 -3.93 -1.51 4.22; H35 -2.88 -1.74 2.80; H36 -4.32 -0.70 2.69; C37 -3.56 1.24 4.47; H38 -2.98 2.11 4.82; H39 -4.33 1.62 3.76; H40 -4.08 0.80 5.33; Al(s) -1.58 0.45 0.26; Al(s) 0.98 -0.40 -0.08"}, "doubts": ["Some of these results are doubtful; see the notes after them."], "notes_on_the_results": {"doubts": ["In DFT 1 of its 4 starts didn't stay whole, and the lowest of those became Al(CH3CH(CH2)CH3)2* + CH3CH(CH2)CH3*, so this minimum may be a high and short-lived one, whose energy is no guide to how strongly the face binds it."]}, "run_times": ["a search for a fragment's poses with the learned potential PET-MAD (150 atoms): 2,524 s on 16 vCPUs (AMD EPYC).", "relaxations with a learned potential, and not DFT (150 atoms): 34 s on one shared H100.", "rev-vdW-DF2 relaxation of a slab, 5 runs (110 to 150 atoms): 31 to 644 s each on 16 vCPUs (AMD EPYC, Intel Xeon).", "rev-vdW-DF2 single point on a slab, with a search for lower electronic states, 3 runs (110 to 150 atoms): 26 to 312 s each on 16 vCPUs (AMD EPYC).", "r²SCAN+rVV10 single point on a slab, with a search for lower electronic states, 2 runs (110 to 150 atoms): 165 to 222 s each on 16 vCPUs (AMD EPYC).", "optB88-vdW single point on a slab, with a search for lower electronic states, 2 runs (110 to 150 atoms): 61 to 118 s each on 16 vCPUs (AMD EPYC).", "RPBE single point on a slab, with a search for lower electronic states, 2 runs (110 to 150 atoms): 47 to 80 s each on 16 vCPUs (AMD EPYC).", "rev-vdW-DF2 force constants of an adsorbate by finite differences in the DFT code, 7 runs (150 atoms): 662 to 1,244 s each on 16 vCPUs (AMD EPYC, Intel Xeon)."]}